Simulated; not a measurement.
{"formula": "BiAuO3", "space_group": "Pnma", "property": "point defect", "of": {"defect": "O vacancy", "site": ["O", "8d", 0.1212, 0.5467, 0.6875]}, "method": {"name": "HSE06 supercell at one k-point, with the atoms held where r²SCAN+rVV10 left them after a search in PBEsol, and corrected for its size", "program": "VASP 6.6.1, with our DFT code for the band gap and the permittivities, and pydefect 0.10.1 for the correction", "known_error": "Seven anion vacancies' levels were 0.5 eV from measured ones on average."}, "notes": ["The remaining notes are on the crystal's structure and ground state.", "In our tests on compounds of Rh, Ir, Pd, Pt or Au with oxygen or a halogen, the gap in r²SCAN+rVV10 was typically 30 to 50% narrower than HSE06's, which may itself be too wide."], "caution": "Some of these results are doubtful; see the notes after them.", "values": {"host_band_gap_eV": 2.02, "stable_charges": [1, 0], "further_charges_may_be_stable": true, "transition_levels": [{"charges": "+1/0", "above_valence_band_eV": 0.87, "below_conduction_band_eV": 1.15}]}, "structure": {"cell": {"a": 7.458, "b": 6.935, "c": 5.59}, "sites": [["Bi", "4c", 0.0915, 0.25, 0.4824], ["Au", "4a", 0, 0, 0], ["O", "4c", 0.4291, 0.25, 0.657], ["O", "8d", 0.1212, 0.5467, 0.6875]], "relaxed_in": "r²SCAN+rVV10", "starting_structure": "a calculated one from the Alexandria database"}, "ground_state": {"method": "r²SCAN+rVV10", "program": "our DFT code", "energy_above_hull_meV_per_atom": 40, "magnetic_order": "none"}, "notes_on_the_results": {"notes": ["Charges from +2 to 0 were calculated, in a supercell of 80 atoms whose images lie 11.2 Å apart. There, at one mean-value k-point, away from Γ, VASP relaxed seven defect structures with PBEsol, and then, with r²SCAN+rVV10, the best at each charge that the defect held. A relaxation stops, often at its first step in the second functional, once it is predicted to gain under 4 meV more in the first or 8 meV in the second, and that gain is counted. One that runs out of steps may have up to 50 meV left. The size correction (after Kumagai and Oba) uses a static permittivity taken as 13 to 33 by axis. In our DFT code's perturbation theory with r²SCAN a polar vibration is too near zero in frequency to fix the permittivity, and that vibration is taken as real and very soft. Of two sites it is on the one that is lowest at a charge of +2, by 0.21 eV in PBEsol. Its other charges were started only there, and on another site its levels may differ.", "VASP then ran HSE06 on two of the defect's structures and on the perfect cell, with the atoms held. Those are the states that were stable in r²SCAN or might become so, and the hybrid hasn't tested any other charge. The valence-band top is the perfect cell's highest level, moved by r²SCAN's step from its k-point to the true top, and the gap of 2.0 eV is HSE06's by our DFT code. These values leave out spin–orbit coupling, which widens the ground state's gap by 0.04 eV.", "As the Fermi level rises through the gap, the defect's charge goes from +1 to 0. (+1/0) lies 0.87 eV above the valence-band top and 1.15 eV below the conduction-band bottom. No negative state was found to be stable in the gap.", "Counting from the valence-band top, the study from r²SCAN+rVV10's energies, in the same gap, has (+1/0) at 0.84 eV.", "At a charge of +1, with one unpaired electron and 80% of the atoms' spin on one O and one Au, its nearest Au (at first 1.99 Å away) moves about 0.1 Å inwards, and its 2 nearest Bi (at first 2.33 to 2.37 Å away) move about 0.2 Å outwards. At a charge of 0, its nearest Au (at first 1.99 Å away) moves about 0.2 Å inwards, and its 2 nearest Bi (at first 2.33 to 2.37 Å away) move about 0.15 Å outwards.", "No run was made at a negative charge, since the search stops where PBEsol shows no level of the defect's own for more electrons, so such a state isn't ruled out.", "The remaining notes are on the crystal's structure and ground state.", "Another structure of this formula, one built by analogy with a form of LaAuO₃, in space group Pbcm, lies 34 meV per atom below the crystal."]}, "run_times": {"this_property": ["Our DFT code, r²SCAN single point, 2 runs (20 atoms): 10 s (36 k-points) and 22 s (144 k-points) on 4 vCPUs.", "Our DFT code, r²SCAN single point with band energies, 5 runs (20 atoms): from 21 s (36 k-points, bands at 73 k-points) to 46 s (36 k-points, bands at 47 k-points) on 4 vCPUs (Intel Xeon), summing to 2.5 min.", "Our DFT code, HSE06 single point with band energies (20 atoms, 54 k-points, bands at 4 k-points): 89 s on 16 vCPUs (AMD EPYC).", "Our DFT code, r²SCAN DFPT Γ-point phonons, permittivity and Born charges with their ground state (20 atoms, 72 k-points, further k-points of its own for the field's response): 7 s on one H100 GPU.", "pydefect, finite-size charge corrections, 8 runs: 2 to 3 s each on 4 vCPUs (AMD EPYC), summing to 22 s.", "Its runs, timed or not, include those on the perfect crystal, and the semilocal search for the defect's structures."]}}